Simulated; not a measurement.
{"formula": "Ca4Zn3F14", "space_group": "P-62m", "property": "second-order optical susceptibility", "method": {"name": "r²SCAN perturbation theory to third order, for the electrons at low frequency with the ions held", "program": "The DFT code, with our own scripts for the figures over directions", "known_error": "In our tests on 17 crystals with gaps over 1.5 eV in r²SCAN, a main entry was typically 15% from the one measured with infrared light and at worst 3 times it, in NaNO₂, and small entries were far rougher."}, "notes": ["The response has local fields but no excitons, and keeps r²SCAN's own gap, which is about 5.8 eV on its k-mesh, though a mesh can miss the band edges.", "d is half of χ⁽²⁾, in Voigt's notation with x along a and z along c. Symmetry, and Kleinman's at low frequency, gives the entries that aren't listed, and all change sign in the inverted crystal.", "A powder's d is Kurtz and Perry's root mean square over orientations, which ignores phase matching. The largest d is a size, without its sign.", "Miller's ratio is the powder's d over the cube of the mean linear susceptibility.", "The remaining notes are on the crystal's structure and ground state.", "The gap of a halide in r²SCAN is typically 25 to 35% too narrow, by our tests."], "values": {"powder_d_pm_per_V": 0.13, "largest_d_with_pump_and_harmonic_polarised_alike_pm_per_V": 0.18, "light_polarised_for_that_d": "along a", "d_pm_per_V": {"d11": 0.18}, "refractive_indices_for_light_polarised": {"across c": 1.543, "along c": 1.533}, "miller_ratio_pm_per_V": 0.049}, "structure": {"cell": {"a": 6.436, "c": 6.964}, "sites": [["Ca", "2c", "1/3", "2/3", 0], ["Ca", "2e", 0, 0, 0.2288], ["Zn", "3g", 0.4128, 0, 0.5], ["F", "2d", "1/3", "2/3", 0.5], ["F", "3f", 0.7365, 0, 0], ["F", "3g", 0.7671, 0, 0.5], ["F", "6i", 0.3862, 0, 0.2192]], "relaxed_in": "r²SCAN", "starting_structure": "a guess, made by putting other elements into another crystal's structure, and relaxing or resizing it with learned potentials"}, "ground_state": {"method": "r²SCAN", "program": "dft", "energy_above_hull_meV_per_atom": 46, "magnetic_order": "none"}, "run_times": {"this_property": ["r²SCAN DFPT Raman tensors and χ⁽²⁾ with their ground state (21 atoms, 3×3×3 k-mesh, further k-points of its own for the field's response): 25 s on 16 vCPUs (AMD EPYC)."]}}